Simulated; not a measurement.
{"formula": "NbNiIn", "space_group": "F-43m", "property": "Raman spectrum", "method": {"name": "harmonic modes at Γ, from force constants, Born charges and Raman tensors by perturbation theory in r²SCAN, with Placzek's formula for a powder's areas at 532 nm and 300 K, off resonance", "program": "The DFT code, with our own scripts for the modes, their symmetries and their areas", "known_error": "In our tests on 40 insulators, half of 110 measured Raman lines were met within 1.4%, and nine in ten within 7%."}, "notes": ["Strongest means of largest area. Widths aren't calculated, and a narrow line may stand taller.", "Stability away from Γ wasn't calculated.", "The remaining notes are on the crystal's structure and ground state.", "In an intermetallic compound, boride, carbide or silicide of a transition metal, the gap in r²SCAN can be too wide as well as too narrow."], "caution": "Some of these results are doubtful; see the notes after them.", "structure": {"cell": {"a": 5.959}, "sites": [["Nb", "4a", 0, 0, 0], ["Ni", "4c", 0.25, 0.25, 0.25], ["In", "4b", 0.5, 0.5, 0.5]], "relaxed_in": "r²SCAN", "starting_structure": "a calculated one from the Alexandria database"}, "values": {"lines_allowed_by_symmetry": 2, "strongest_line_cm-1": null, "strongest_line_percent_of_area": null, "strongest_line_efficiency_1e-9_per_cm_per_sr": null, "total_efficiency_1e-9_per_cm_per_sr": null, "lines": [{"frequency_cm-1": 200, "symmetry": "T2", "area_percent_of_strongest": null, "kinetic_energy_and_motion": "Nb 50%, In 49%"}, {"frequency_cm-1": 244, "symmetry": "T2", "area_percent_of_strongest": null, "kinetic_energy_and_motion": "Ni 77%, Nb 15%"}], "optical_modes_by_where_symmetry_allows_them": {"Raman and infrared": "2T2"}, "mean_electronic_permittivity": null}, "ground_state": {"method": "r²SCAN", "program": "dft", "energy_above_hull_meV_per_atom": 52, "magnetic_order": "none"}, "notes_on_the_results": {"notes": ["In r²SCAN the crystal has almost no gap, so any laser would be in resonance.", "In r²SCAN the least direct gap is only 0.26 eV, under our limit of 0.3 eV, below which the response to a field may not be converged.", "In r²SCAN the least direct gap is only 0.26 eV, under our limit of 0.7 eV, below which a response of third order depends strongly on the gap, and may not be converged. So the lines' areas, the permittivity and any longitudinal frequency are unsettled, and nothing that rests on them counts as a value.", "By the unsettled areas, the line of largest area, at 200 cm⁻¹ and of symmetry T2, has an efficiency of 220 × 10⁻⁹ per cm and steradian, and 100% of the area of all the transverse lines. Together, they have 221 × 10⁻⁹ per cm and steradian.", "With a least direct gap of only 0.26 eV in r²SCAN, the Raman strengths are rough, and in our test a gap of 1.2 eV gave ZnO the wrong strongest line. They grow fast as a gap narrows, so any error in the gap shows in them, and a laser of 2.33 eV that is near the real gap, or above it, gives other strengths, by resonance.", "Polar modes are given at their transverse frequencies, with only the Raman area that is scattered within about 15 cm⁻¹ of those. Their longitudinal and oblique waves scatter at other frequencies, up to 272 cm⁻¹, and are left out of the lines, the total and the shares."]}, "run_times": {"this_property": ["r²SCAN DFPT Γ-point phonons with their ground state (3 atoms, 9×9×9 k-mesh): 17 s on 4 vCPUs (Intel Xeon).", "r²SCAN DFPT Γ-point phonons, permittivity and Born charges with their ground state (3 atoms, 9×9×9 k-mesh, 14×14×14 k-mesh for the density and further k-points of its own for the field's response): 57 s on 4 vCPUs (Intel Xeon).", "r²SCAN DFPT Raman tensors and χ⁽²⁾ with their ground state (3 atoms, 6×6×6 k-mesh, 10×10×10 k-mesh for the density and further k-points of its own for the field's response): 2.4 min on 16 vCPUs (AMD EPYC).", "Together these used 43 vCPU-minutes."]}}